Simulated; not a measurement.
{"formula": "SrAg5Zn7", "space_group": "Imm2", "property": "electric field gradients and quadrupole couplings", "method": {"name": "r²SCAN", "program": "dft", "known_error": "In our tests on 74 crystals, 83 quadrupole couplings of various elements lay typically 10% from the measured ones, and within 25% four times in five, though small ones can be far off."}, "notes": ["The gradients are for atoms at rest. Vzz is the tensor's principal value of largest size. A coupling is the size of eQVzz/h, for the isotope's tabulated quadrupole moment Q (Stone, IAEA, INDC(NDS)-0833, 2021). A site's number counts its element's sites in the structure's order."], "caution": "Some of these results are doubtful; see the notes after them.", "values": {"sites": {"Sr": {"Vzz_1e21_V_per_m2": 2.78, "asymmetry": 0.26, "isotope": "87Sr", "quadrupole_coupling_size_MHz": 20.5, "highest_NQR_line_MHz": 3.4}, "Ag1": {"Vzz_1e21_V_per_m2": -8.22, "asymmetry": 0.27}, "Ag2": {"Vzz_1e21_V_per_m2": -5.03, "asymmetry": 0.2}, "Zn1": {"Vzz_1e21_V_per_m2": 2.95, "asymmetry": 0.08, "Vzz_axis": "along a", "isotope": "67Zn", "quadrupole_coupling_size_MHz": 8.69, "highest_NQR_line_MHz": 2.6}, "Zn2": {"Vzz_1e21_V_per_m2": 3.26, "asymmetry": 0.01, "Vzz_axis": "along a", "isotope": "67Zn", "quadrupole_coupling_size_MHz": 9.63, "highest_NQR_line_MHz": 2.89}, "Zn3": {"Vzz_1e21_V_per_m2": -4.05, "asymmetry": 0.43, "Vzz_axis": "along b", "isotope": "67Zn", "quadrupole_coupling_size_MHz": 12.0, "highest_NQR_line_MHz": 3.47}, "Zn4": {"Vzz_1e21_V_per_m2": -3.76, "asymmetry": 0.13, "Vzz_axis": "at 31° to its shortest bond (to Ag)", "isotope": "67Zn", "quadrupole_coupling_size_MHz": 11.1, "highest_NQR_line_MHz": 3.31}, "Zn5": {"Vzz_1e21_V_per_m2": 2.84, "asymmetry": 0.57, "Vzz_axis": "along a", "isotope": "67Zn", "quadrupole_coupling_size_MHz": 8.37, "highest_NQR_line_MHz": 2.38}}}, "structure": {"cell": {"a": 5.484, "b": 9.277, "c": 9.093}, "sites": [["Sr", "2a", 0, 0, 0], ["Ag", "2b", 0, 0.5, 0.2871], ["Ag", "8e", 0.2491, 0.2573, 0.7491], ["Zn", "2a", 0, 0, 0.3612], ["Zn", "2a", 0, 0, 0.6396], ["Zn", "2b", 0, 0.5, 0.7425], ["Zn", "4d", 0, 0.2674, 0.4992], ["Zn", "4d", 0, 0.3602, 0.007]], "relaxed_in": "r²SCAN", "starting_structure": "a calculated one from the Alexandria database"}, "ground_state": {"method": "r²SCAN", "program": "dft", "energy_above_hull_meV_per_atom": 99, "magnetic_order": "none"}, "notes_on_the_results": {"notes": ["At Sr, Ag1 and Ag2, a coarser mesh of k-points may change the gradient by up to a quarter, or by 0.04 × 10²¹ V/m² where it is small."]}, "run_times": {"this_property": ["r²SCAN single point with electric field gradients, 2 runs (13 atoms): 16 s (384 k-points) and 59 s (864 k-points) on 16 vCPUs."]}}